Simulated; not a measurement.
{"formula": "Ba2P7Br", "space_group": "P2_1/m", "property": "Seebeck coefficient against doping and temperature", "of": {"carriers": "holes"}, "method": {"name": "Boltzmann equation at a constant relaxation time, on r²SCAN's bands with spin–orbit coupling and without rVV10", "program": "The DFT code and BoltzTraP2 26.3.1", "known_error": "In our only tests with gaps over 1 eV in r²SCAN, on three oxides and TiCoSb, whose gaps reach 2.2 eV, it fell short of all 14 measured coefficients, typically by a third. Our checks add no k-points between the lines that a note describes, so a value can occasionally be off by several times what they show, above all where many bands cross near an edge, as in a supercell."}, "notes": ["Each mass is that of one parabolic band with as many holes and the same conductivity or Seebeck coefficient.", "While one sign of carrier conducts, the coefficient depends on how the relaxation time changes with energy, and not on its length. The second set of values has scattering in proportion to the density of states, which in doped crystals missed measurements by more, nearly always falling short, and sometimes had the wrong sign.", "The highest power factor is sought among the dopings of 10¹⁷ to 10²¹ per cm³ that give the coefficient the carriers' own sign, and leave the Fermi level within 0.5 eV of the gap.", "Doping only moves the Fermi level in the static crystal's bands, which is crude at 10²¹ per cm³. Phonon drag and polarons are left out, and whether the crystal can be so doped or so heated isn't calculated.", "The remaining notes are on the crystal's structure and ground state.", "The gap in r²SCAN+rVV10 is typically 20 to 30% too narrow, by our tests."], "caution": "Some of these results are doubtful; see the notes after them.", "values": {"net_doping_per_cm3": [1e+18, 1e+19, 1e+20, 1e+21], "seebeck_coefficient_microvolt_per_K": {"300 K": [556, 358, 172, 47], "600 K": [646, 448, 254, 79], "900 K": [690, 491, 295, 106]}, "seebeck_coefficient_with_scattering_by_density_of_states_microvolt_per_K": {"300 K": [513, 315, 123, 33], "600 K": [591, 393, 200, 50], "900 K": [640, 442, 246, 69]}, "seebeck_coefficient_by_axis_microvolt_per_K": {"best conducting": {"300 K": [557, 360, 174, 48], "600 K": [648, 450, 256, 78], "900 K": [689, 491, 294, 103]}, "second": {"300 K": [536, 338, 149, -4], "600 K": [611, 413, 219, 69], "900 K": [676, 479, 285, 141]}, "third": {"300 K": [539, 344, 179, 80], "600 K": [690, 493, 306, 158], "900 K": [773, 576, 381, 203]}}, "conductivity_over_relaxation_time_1e18_per_ohm_m_s": {"300 K": [0.042, 0.42, 4.0, 30], "600 K": [0.035, 0.35, 3.4, 26], "900 K": [0.029, 0.29, 2.8, 22]}, "conductivity_over_relaxation_time_by_axis_1e18_per_ohm_m_s": {"best conducting": {"300 K": [0.12, 1.2, 11, 87], "600 K": [0.1, 1.0, 9.7, 76], "900 K": [0.083, 0.82, 8.0, 63]}, "second": {"300 K": [0.0085, 0.084, 0.75, 2.8], "600 K": [0.0056, 0.056, 0.52, 2.6], "900 K": [0.0041, 0.041, 0.39, 2.7]}, "third": {"300 K": [0.0009, 0.0088, 0.077, 0.78], "600 K": [0.00083, 0.0082, 0.082, 0.93], "900 K": [0.00092, 0.0092, 0.093, 1.1]}}, "undoped_seebeck_coefficient_microvolt_per_K": {"900 K": 119}, "undoped_seebeck_coefficient_with_scattering_by_density_of_states_microvolt_per_K": {"900 K": 30}, "undoped_seebeck_coefficient_by_axis_microvolt_per_K": {"best conducting": {"900 K": 485}, "second": {"900 K": -803}, "third": {"900 K": -1012}}, "undoped_conductivity_over_relaxation_time_1e18_per_ohm_m_s": {"900 K": 0.00024}, "undoped_conductivity_over_relaxation_time_by_axis_1e18_per_ohm_m_s": {"best conducting": {"900 K": 0.00053}, "second": {"900 K": 0.00011}, "third": {"900 K": 8.2e-05}}, "undoped_carriers_of_each_sign_per_cm3": {"900 K": 4600000000000000.0}, "fermi_level_below_the_valence_band_top_eV": {"300 K": [-0.11, -0.05, 0.03, 0.18], "600 K": [-0.27, -0.15, -0.02, 0.16], "900 K": [-0.46, -0.28, -0.09, 0.14]}, "conductivity_mass_in_electron_masses": {"300 K": [0.67, 0.67, 0.7, 0.94], "600 K": [0.79, 0.8, 0.82, 1.1], "900 K": [0.97, 0.97, 0.99, 1.3]}, "seebeck_mass_in_electron_masses": {"300 K": [1.6, 1.6, 1.6, 1.6], "600 K": [1.6, 1.6, 1.6, 1.4], "900 K": [1.5, 1.5, 1.5, 1.3]}, "highest_power_factor_over_relaxation_time_1e10_W_per_m_K2_s": {"300 K": 13, "600 K": 27, "900 K": 34}, "doping_at_that_power_factor_per_cm3": {"300 K": 3e+20, "600 K": 3e+20, "900 K": 4e+20}, "seebeck_coefficient_at_that_power_factor_microvolt_per_K": {"300 K": 112, "600 K": 167, "900 K": 183}, "gap_of_these_bands_eV": 1.73}, "structure": {"cell": {"a": 6.323, "b": 6.851, "c": 11.892, "beta": 95.88}, "sites": [["Ba", "2e", 0.0666, 0.25, 0.352], ["Ba", "2e", 0.2869, 0.25, 0.9543], ["P", "2e", 0.4921, 0.25, 0.551], ["P", "2e", 0.8313, 0.25, 0.5929], ["P", "2e", 0.8328, 0.25, 0.7767], ["P", "4f", 0.3588, 0.079, 0.687], ["P", "4f", 0.3735, 0.5045, 0.1961], ["Br", "2e", 0.8459, 0.25, 0.0853]], "relaxed_in": "r²SCAN+rVV10", "starting_structure": "a calculated one from the Materials Project"}, "ground_state": {"method": "r²SCAN+rVV10", "program": "dft", "energy_above_hull_meV_per_atom": 0, "magnetic_order": "none"}, "notes_on_the_results": {"notes": ["The bands have a gap of 1.73 eV, against a gap of 1.73 eV without spin–orbit coupling.", "Within 0.3 eV of their top, the valence bands have maxima at the zone-boundary point k = (0, 0, 0.5) (one valley) and at Γ (one valley, 0.08 eV lower). Here k is in the reciprocal axes of the conventional cell. Valleys with a barrier of under 15 meV between them count as one. Where two bands cross, the interpolation can make the crossing look like a valley.", "The sums count the calculated bands' states within 1.2 eV of the band edges, with BoltzTraP2's limit on the Fermi function's argument (fd._FD_XMAX) set to 60. For the second set, our script finds the mean squared velocity at each energy in bins of 0.005 meV, on up to eight randomly shifted k-meshes.", "BoltzTraP2 interpolated the bands from 1,253 k-points that symmetry leaves distinct, and misses further points near the edges by about 1 meV. The crystal's lattice planes lie up to 11.8 Å apart, so each k-point near a band edge was put on a line of 16 across the zone, at right angles to those planes. As a check, the sums were repeated with lines of half as many, and with a Fourier series that is smoother from one line to the next, each time with other random shifts. That changes the given tables of Seebeck coefficients and conductivities by 3% or less, with a coefficient's size taken as at least 86 μV/K and at most 500.", "The undoped values hang on the gap, and the coefficient above all on the assumption that electrons and holes have the same relaxation time. At 900 K they hold only for a perfect crystal, since a real one's defects can outnumber so few carriers. At 300 and 600 K so few carriers cross the gap that they aren't given.", "The values without an axis are for grains of all orientations side by side. In so low a symmetry the axes are the conductivity's principal ones, which are found anew at each doping and temperature. It can conduct under 5% as well along the second and along the third as it does at best, so the coefficient there is of little use."]}, "run_times": {"this_property": ["r²SCAN single point (20 atoms, 24 k-points): 21 s on 4 vCPUs (Intel Xeon).", "r²SCAN single point (20 atoms, 80 k-points): 11 s on 16 vCPUs (AMD EPYC).", "r²SCAN single point with band energies, 2 runs (20 atoms, 24 k-points): 10 s (bands at 44 k-points) and 15 s (bands at 75 k-points) on 16 vCPUs (AMD EPYC).", "r²SCAN+SOC single point with band energies, 3 runs (20 atoms, 24 k-points): from 30 s (bands at 28 k-points) to 2.0 min (bands at 139 k-points) on 16 vCPUs (AMD EPYC), summing to 4.0 min.", "r²SCAN+SOC single point with band energies, 4 runs (20 atoms, 24 k-points): from 1.9 min (bands at 234 k-points) to 13 min (bands at 235 k-points) on 16 vCPUs (Intel Xeon), summing to 24 min.", "BoltzTraP2, band interpolation and Boltzmann transport, 3 runs (20 atoms, 15 bands): from 12 s (633 irreducible k-points) to 19 s (1,253 irreducible k-points) on 4 vCPUs (AMD EPYC), summing to 49 s.", "BoltzTraP2, band interpolation and search for valleys (20 atoms, 15 bands, 321 irreducible k-points): 3 s on 4 vCPUs (AMD EPYC).", "Together these used 7.8 vCPU-hours."]}}